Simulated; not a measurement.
{"formula": "Au6InGa", "space_group": "P4/mmm", "property": "band gap", "method": {"name": "HSE06, without phonons or spin–orbit coupling", "program": "dft", "known_error": "In our tests HSE06 closed several narrow gaps, of up to 0.3 eV, and an optical one of 0.75 eV. A zero can also be false where the real crystal has a lower symmetry."}, "values": {"band_gap_eV": 0.0, "band_gap_with_spin_orbit_eV": null}, "structure": {"cell": {"a": 4.186, "c": 8.12}, "sites": [["Au", "1a", 0, 0, 0], ["Au", "1b", 0, 0, 0.5], ["Au", "4i", 0, 0.5, 0.2578], ["In", "1c", 0.5, 0.5, 0], ["Ga", "1d", 0.5, 0.5, 0.5]], "relaxed_in": "r²SCAN", "starting_structure": "a calculated one from the Alexandria database"}, "ground_state": {"method": "r²SCAN", "program": "dft", "energy_above_hull_meV_per_atom": 66, "band_gap_eV": 0.0, "band_gap_with_spin_orbit_eV": 0.0, "magnetic_order": "none"}, "notes_on_the_results": {"notes": ["HSE06 with spin–orbit coupling wasn't run, since so plain a metal would have no gap with it either."]}, "run_times": {"this_property": ["HSE06 single point with band energies (8 atoms, 128 k-points, bands at 3 k-points): 24 s on 16 vCPUs (AMD EPYC)."]}}